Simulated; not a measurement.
{"formula": "YFeF6", "space_group": "R-3", "property": "relaxed structure and formation energy", "method": {"name": "r²SCAN+U (U = 2.5 eV on Fe)", "program": "dft", "known_error": "On oxides and halides with a U in our tests, it missed measured formation enthalpies by 0.03 eV per atom and volumes by 1% on average. Its competing phases and elements may have used any of our builds. Put on one zero, their energies agreed within 0.13 meV per atom in nine of ten, but about one magnetic run in fifty ended in another state."}, "notes": ["A learned potential took the relaxation's first steps, and DFT finished it. No distortion of lower symmetry was looked for, except any that an order of spins or orbitals brings, so the crystal may be unstable against one.", "The hull is built from a list of measured and predicted phases of these elements, in the same method. Most of those were relaxed by a learned potential and then loosely by DFT, which in a few left the potential's cell as it was.", "The energies of the metals with a U, and of O₂, F₂ and Cl₂, each have a shift that is fitted to measured formation enthalpies.", "In our tests on fluorides of Cr and Co, the method favoured the metal's higher valence by about 0.2 eV per metal atom, which bears on the energy above the hull.", "The formation energy is relative to hcp Y (ferromagnetic in r²SCAN, unlike the real metal; the moments lower that metal by about 40 meV per Y atom), Fe's fitted energy and F₂'s fitted energy.", "Its gap is called direct or indirect in the zone of the magnetic cell, which is twice as large as the crystal's primitive cell and folds its bands.", "In our tests on five chlorides and bromides, the gap in r²SCAN with a U was up to 1.5 eV too narrow. We have tested no fluoride, whose gap may be several eV too narrow.", "r²SCAN+U can choose the wrong magnetic order, or give one to a crystal that really has none."], "values": {"formation_energy_eV_per_atom": -3.513, "energy_above_hull_meV_per_atom": 57, "band_gap_eV": 4.26, "gap_is_direct": true, "least_direct_gap_eV": 4.26, "density_g_per_cm3": 3.39, "volume_Å3_per_atom": 15.84, "magnetic_order": "antiferromagnetic", "kind_of_order_is_decided_in_this_method": true, "net_moment_μB_per_formula_unit": 0.0, "dimensions_of_bonding": 3, "is_polar": false, "nearest_neighbours_Å": {"Fe–F": 1.94, "Y–F": 2.18}, "neighbours": {"Y": "6 F at 2.18 Å [YF₆ octahedron]", "Fe": "6 F at 1.94 Å [FeF₆ octahedron]", "F": "1 Fe at 1.94 Å and 1 Y at 2.18 Å"}, "shortest_distances_of_other_pairs_Å": {"Y–Fe": 3.99}, "lowest_mixture_of_other_formulas": [{"formula": "FeF3", "space_group": "R-3c", "share_of_atoms": 0.5, "formation_energy_eV_per_atom": -2.638, "structure_is_from": "the Materials Project"}, {"formula": "YF3", "space_group": "Pnma", "share_of_atoms": 0.5, "formation_energy_eV_per_atom": -4.502, "structure_is_from": "the Materials Project"}], "energy_above_that_mixture_meV_per_atom": 57}, "structure": {"cell": {"a": 5.543, "c": 14.29}, "sites": [["Y", "3a", 0, 0, 0], ["Fe", "3b", 0, 0, 0.5], ["F", "18f", 0.0215, 0.4204, 0.2452]], "relaxed_in": "r²SCAN+U (U = 2.5 eV on Fe)", "before_relaxation": {"source": "a calculated one, made by putting other elements into a structure from the Materials Project or the Crystallography Open Database and relaxing it with the learned potential PET-OMat", "space_group": "R-3", "cell": {"a": 5.752, "c": 14.278}, "sites": [["Y", "3a", 0, 0, 0], ["Fe", "3b", 0, 0, 0.5], ["F", "18f", 0.0193, 0.4498, 0.2455]]}}, "notes_on_the_results": {"notes": ["Through its 6 F, Y shares corners with 6 Fe. Through its 6 F, Fe shares corners with 6 Y.", "Another structure of this formula, one from Alexandria in space group Fm-3m, lies 2 meV per atom above the crystal, which counts as a tie, and its volume is about 9% larger.", "Occupations of the d shells' natural orbitals, out of 1 for each spin, with U = 2.5 eV on Fe: Fe, majority 0.99 × 5 and minority 0.19 × 2, 0.08, 0.07 × 2."]}, "run_times": {"relaxation_and_ground_state": ["r²SCAN+U single point, 9 runs: from 5 s (8 atoms, 4×4×4 k-mesh, light settings) to 20 s (16 atoms, 32 k-points, spin-polarised, light settings) on 4 vCPUs (AMD EPYC), summing to 1.9 min.", "r²SCAN+U single point (16 atoms, 196 k-points, spin-polarised): 10 s on 16 vCPUs (AMD EPYC).", "r²SCAN+U relaxation (8 atoms, 4×4×4 k-mesh, spin-polarised, 8 steps): 23 s on 4 vCPUs (AMD EPYC).", "r²SCAN+U single point with band energies, 2 runs (16 atoms, 196 k-points, spin-polarised): 18 s (bands at 64 k-points) and 18 s (bands at 47 k-points) on 16 vCPUs (AMD EPYC).", "Together these used 21 vCPU-minutes."]}}